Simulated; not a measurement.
{"formula": "In2Te3", "space_group": "Imm2", "property": "the gap's shift by zero-point motion and by warming, and its slope", "method": {"name": "the gap with temperature, starting from the crystal as relaxed in r²SCAN+rVV10", "program": "VASP 6.6.1; our DFT code; the learned potential PET-OMAD; the learned potential PET-MAD", "settings": {"functional": "r2SCAN"}, "run_in": "r²SCAN", "by_quantity": ["band gap: r²SCAN+rVV10's gap plus its shift to 300 K, by r²SCAN's harmonic phonons, and in part a learned potential's expansion of a structure that it relaxed and DFT didn't", "slope of the gap with temperature, zero-point shift of the gap: r²SCAN's harmonic phonons, and in part a learned potential's expansion of a structure that it relaxed and DFT didn't"], "in_general": "Second-order perturbation theory (Allen, Heine and Cardona, non-adiabatic) shifts the ground state's band edges by PBEsol's or r²SCAN's harmonic phonons, corrected for long polar waves. Thermal expansion comes from a learned potential, which relaxes the crystal itself, and its effect from the ground state's method. Anharmonicity, spin–orbit coupling and excitons are omitted. PBE's zero-point shifts mostly lie within 25% of measured ones (Miglio and others, 2020), and slopes are usually too gentle. A run that names no functional takes r²SCAN where the tool allows that for the crystal, and otherwise PBEsol. In our tests on 15 crystals, r²SCAN's zero-point shifts were 40% over measured ones at the median. PBEsol's shifts are ABINIT's or Quantum ESPRESSO 7.5's, with our own pseudopotentials. r²SCAN's are VASP's, from displaced supercells. Our scripts join the sums and work out α, the expansion, supercells' force constants and, outside ABINIT, the longest waves.", "caveats": ["The real crystal is zinc blende with a third of its In sites empty, at random or in a large superstructure. This is a small ordered model of it, in Imm2."]}, "values": {"zero-point_shift_of_the_gap_with_r²SCAN's_phonons_in_meV": -46, "shift_of_the_gap_at_300_K_from_the_static_crystal's_with_r²SCAN's_phonons_in_meV": -199, "change_of_the_gap_with_temperature_near_300_K_with_r²SCAN's_phonons_in_meV/K": -0.593, "change_of_the_gap_with_temperature_near_300_K_at_a_fixed_lattice_with_r²SCAN's_phonons_in_meV/K": -0.564, "zero-point_shift_of_the_gap_at_a_fixed_lattice_with_r²SCAN's_phonons_in_meV": -44, "shift_of_the_gap_at_300_K_at_a_fixed_lattice_with_r²SCAN's_phonons_in_meV": -189, "band_gap_at_300_K_with_r²SCAN's_phonons_in_eV": 0.36, "Fröhlich_coupling_α_of_the_more_strongly_coupled_carrier_with_r²SCAN's_phonons": 0.8}, "structure": {"cell": {"a": 4.377, "b": 13.18, "c": 6.246}, "sites": [["In", "4d", 0, 0.16, 0], ["Te", "2a", 0, 0, 0.2784], ["Te", "4d", 0, 0.3502, 0.2086]], "relaxed_in": "r²SCAN+rVV10", "starting_structure": "a calculated one from the Materials Project"}, "notes_on_the_results": {"notes": ["The gap with temperature, by the non-adiabatic theory of Allen, Heine and Cardona in VASP, with r²SCAN's electrons and harmonic phonons in the ground state's own cell. Between the ground state's band edges this calculation has a gap of 0.57 eV.", "At a fixed lattice, zero-point motion moves the valence edge (at the zone-boundary point k = (0, 1, 0)) by +22 meV and the conduction edge (at Γ) by −22, and so the gap by −44. At 300 K these are +89, −100 and −189 meV.", "For comparison, the long-range field of polar phonons alone would bind a hole by 13 meV (α = 0.81, with ⟨√m⟩² = 0.95 electron masses), and an electron by 5 meV (α = 0.31, with ⟨√m⟩² = 0.11 electron masses). That is Fröhlich's αħω, with ε∞ = 9.2, ε₀ = 12.8 and a mean polar phonon of 15 meV. The Born charges and ε∞ are by perturbation theory in our DFT code, with r²SCAN.", "The phonons' mean energy is 13 meV. The atoms' root mean square displacements along one axis at 0 and 300 K are, in pm: In 4.5 and 13.8; Te 4.5 and 14.1.", "The thermal expansion is by the quasi-harmonic approximation to first order, in the learned potential PET-OMAD, on a structure that the potential relaxed and DFT didn't. Put on the ground state's own cell, it changes the volume by +0.24% at 0 K and +1.15% at 300 K, by which temperature it has changed a by +0.39%, b by +0.38% and c by +0.37%. In r²SCAN+rVV10 that moves the gap by −2 and −9 meV, with a slope of −0.029 meV/K near 300 K. A second learned potential, PET-MAD, gives its own expansion, likewise of a structure that it relaxed, by which the gap in r²SCAN+rVV10 moves by −2 and −9 meV, with a slope of −0.029 meV/K. Such potentials' expansions are typically 10 to 20% off measurement, and they often err on which axis expands more.", "In all, the gap lies −46 meV from the static crystal's at 0 K, and −199 meV at 300 K. Near 300 K it changes by −0.593 meV/K: −0.564 by vibrations and −0.029 by expansion. With r²SCAN+rVV10's static gap of 0.56 eV, that leaves 0.36 eV at 300 K.", "The phonons were calculated in one supercell, of 60 atoms and with one wave vector for its electrons, and interpolated to a mesh of 16×16×16, with a correction for longer polar waves. Halving that mesh moves the shifts at 0 and 300 K by 10 and 3 meV, and the slope by 0.03 meV/K. The interpolation has the atoms' dipoles but not their quadrupoles, which overstates the piezoelectric coupling to sound, and can steepen the gap's fall by a few hundredths of a meV/K. Spin–orbit coupling is left out, which with Te can change an edge and its shift."], "on_the_method": {"caveats": ["A second learned potential, PET-MAD, gives its own expansion, likewise of a structure that it relaxed, by which the gap in r²SCAN+rVV10 moves by −2 and −9 meV, with a slope of −0.029 meV/K. Such potentials' expansions are typically 10 to 20% off measurement, and they often err on which axis expands more."]}}, "run_times": {"this_calculation": ["Our DFT code, r²SCAN single point (5 atoms, 192 k-points): 8 s on 4 vCPUs (Intel Xeon).", "Our DFT code, r²SCAN DFPT permittivity and Born charges with their ground state (5 atoms, 192 k-points, 2,688-point k-mesh for the field's response in a reduced basis): 13 min on 16 vCPUs (AMD EPYC).", "The learned potential PET-OMAD, relaxation, and quasi-harmonic phonons in supercells (5-atom unit cell): 1.7 min on 4 vCPUs (AMD EPYC).", "Our DFT code, r²SCAN+rVV10 single point, 7 runs (5 atoms, 192 k-points): 15 to 20 s each on 4 vCPUs, summing to 2.0 min.", "Our DFT code, r²SCAN+rVV10 single point with band energies, 9 runs (5 atoms, 135 k-points): from 17 s (bands at 7 k-points) to 61 s (bands at 46 k-points) on 4 vCPUs, summing to 5.1 min.", "The learned potential PET-MAD, relaxation, and quasi-harmonic phonons in supercells (5-atom unit cell): 2.2 min on 4 vCPUs (AMD EPYC)."]}}